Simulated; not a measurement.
{"formula": "NH4Eu(SO4)2", "space_group": "P2_1/c", "property": "magnetic ordering temperature, exchange couplings and magnons", "method": {"name": "r²SCAN+U (U = 5.4 eV on Eu) linear response, with a classical Monte Carlo", "program": "The DFT code and UppASD 6.0.2", "known_error": "Our tests had too few crystals with such spins to give its error."}, "notes": ["These values belong to the calculated collinear order, which may well not be the real one, and another order would have others.", "The spins are turned slightly, with all the electrons free to relax, and the energy is mapped on E = −Σ J e·e over pairs of unit vectors, so a positive J favours parallel spins.", "The response is on a k-mesh of 36 points, with 652 empty bands and a smearing of 0.05 eV.", "The Curie–Weiss temperature is much rougher than an ordering temperature, and can have the wrong sign where couplings compete.", "With the same couplings, quantum spins S would have mean-field and Curie–Weiss temperatures (S + 1)/S times as large as these classical ones.", "The model leaves out the spins' dipolar energy, which matters where they order at a few kelvin.", "With a U the couplings and magnons may still be too strong. Classical spins order too low, which can hide that in the temperature.", "The remaining notes are on the crystal's structure and ground state.", "r²SCAN puts Eu's filled 4f levels too high, which narrows the gap of a compound of divalent Eu or closes it, and its volume can be 5% too small. It also binds trivalent Eu too weakly, by about 0.6 eV for each Eu atom beyond its usual error, in our test against measurement.", "Beside the open 4f shell of trivalent Ce, Eu or Yb, the gap in r²SCAN+rVV10 usually opens at the 4f levels, and was 4 to 8 times too narrow in our tests on five oxides.", "r²SCAN+rVV10 can choose the wrong magnetic order, or give one to a crystal that really has none."], "caution": "Some of these results are doubtful; see the notes after them.", "values": {"curie_temperature_K": null}, "structure": {"cell": {"a": 8.694, "b": 7.09, "c": 10.661, "beta": 91.76}, "sites": [["N", "4e", 0.0695, 0.1483, 0.3408], ["H", "4e", 0.0174, 0.6018, 0.1047], ["H", "4e", 0.0322, 0.138, 0.2487], ["H", "4e", 0.0927, 0.2133, 0.8631], ["H", "4e", 0.1653, 0.0667, 0.3549], ["Eu", "4e", 0.4458, 0.6719, 0.6519], ["S", "4e", 0.2317, 0.6655, 0.4165], ["S", "4e", 0.3212, 0.1681, 0.6117], ["O", "4e", 0.1031, 0.5467, 0.3777], ["O", "4e", 0.1556, 0.1537, 0.6067], ["O", "4e", 0.2078, 0.7383, 0.0382], ["O", "4e", 0.2658, 0.6918, 0.8195], ["O", "4e", 0.3716, 0.1619, 0.188], ["O", "4e", 0.3728, 0.549, 0.4449], ["O", "4e", 0.3857, 0.1697, 0.4857], ["O", "4e", 0.3968, 0.01, 0.6854]], "relaxed_in": "r²SCAN+rVV10", "starting_structure": "a measured one from the Crystallography Open Database"}, "ground_state": {"method": "r²SCAN+rVV10", "program": "dft", "energy_above_hull_meV_per_atom": 0, "magnetic_order": "ferromagnetic", "kind_of_order_is_decided_in_this_method": false}, "notes_on_the_results": {"notes": ["None of the figures below is given as a value, since its Eu has the moment of the trivalent ion, whose real orbital moment cancels its spin, so that the real crystal may lack the model's spins on Eu.", "In this calculation it is an insulator. Its spins are Eu 6.00 μB, with what they induce around them.", "The chief couplings in meV, each with the first atom's number of such neighbours: Eu–Eu +0.19 (1 at 4.18 Å), +0.10 (2 at 4.21 Å), +0.01 (1 at 5.76 Å), −0.02 (2 at 7.09 Å).", "All of one atom's couplings add up to: Eu +0.38 meV. The model fades them out between 7 and 14 Å, and each sum is of the faded ones, though the chief couplings are given whole.", "In the model this order is stable against every small turn, so no spiral, canting or other order lies lower.", "In a classical Monte Carlo (UppASD) it orders at 0.40 K, against 1.5 K in mean field. In one direction its order has next to no stiffness, since its layers or chains are hardly coupled or since couplings cancel, and a lone layer or chain of such spins never quite orders. So the Monte Carlo's figure is only an estimate: the temperature at which the order spreads across the finite sample that was simulated, or across one of its layers. Whether and where the real crystal orders would depend on its anisotropy and on quantum fluctuations, which are left out. The Curie–Weiss temperature is +1.5 K for these classical spins.", "Magnons, by UppASD's linear spin-wave theory without anisotropy: their band is 0.27 meV wide, and some spins twist almost freely, at least in one direction, so no stiffness is given for the long waves.", "In our tests this response put near neighbours' couplings up to about 4 meV too far in favour of the order that it started from. With couplings as weak as these, that can decide whether the order is stable, and raise its temperature and its magnons' energies and speeds.", "The remaining notes are on the crystal's structure and ground state.", "Its Eu has a moment of about 6 μB, which marks it as trivalent, or nearly so. The real trivalent ion has no moment in its ground state, since its orbital moment, which is left out here, cancels its spin. r²SCAN+rVV10 also puts its one empty majority-spin 4f level at or just above the Fermi level, which closes any real gap or makes it far too narrow.", "The magnetic order is undecided, since the lowest states are too close to rank with confidence."]}, "run_times": {"this_property": ["r²SCAN+U single point (64 atoms, 24 k-points, spin-polarised, light settings): 21 s on 16 vCPUs (AMD EPYC).", "r²SCAN+U single point with exchange couplings (64 atoms, 36 k-points, spin-polarised): 18 min on 32 vCPUs (AMD EPYC).", "UppASD, classical Heisenberg Monte Carlo temperature scan with the model's ground state and spin waves (4 spins and 146 couplings per cell, supercells of some thousands of spins): 50 s on 16 vCPUs (AMD EPYC).", "Together these used 10 vCPU-hours."]}}